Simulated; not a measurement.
{"formula": "ZrCoH3", "space_group": "Cmcm", "property": "magnetic moments under pressure", "method": {"name": "r²SCAN, from cells of slightly less and more volume with the shape and atoms relaxed, at 0 K", "program": "dft", "known_error": "In our tests of r²SCAN on three strongly magnetic metals, the net moment's fall with pressure was within 12% of the measured one in two of them, but three times too small in YFe₂, and in 29 crystals whose d ln m/d ln V was 1 or more, another meta-GGA found no magnetic order in half, and typically differed by a factor of two in the rest."}, "notes": ["The remaining notes are on the crystal's structure and ground state.", "r²SCAN can give a metal moments that are too large, or that the real one lacks, and can choose the wrong order."], "caution": "The crystal's structure or ground state is in some doubt; see the notes after the results.", "structure": {"cell": {"a": 3.496, "b": 10.507, "c": 4.348}, "sites": [["Zr", "4c", 0, 0.1319, 0.25], ["Co", "4c", 0, 0.4252, 0.25], ["H", "4c", 0, 0.9249, 0.25], ["H", "8f", 0, 0.3113, 0.5019]], "relaxed_in": "r²SCAN", "starting_structure": "a calculated one from the Materials Project"}, "values": {"log_moment_slope_with_log_volume": 1.05, "hydrostatic_bulk_modulus_GPa": 148}, "ground_state": {"method": "r²SCAN", "program": "dft", "energy_above_hull_meV_per_atom": 0, "magnetic_order": "antiferromagnetic"}, "notes_on_the_results": {"notes": ["With 2% less and more volume (steps of 0.02 in ln V), and the shape and atoms relaxed, in the same magnetic order, the pressure changes by +3.09 and −2.84 GPa, which is a bulk modulus of 148 GPa. Each 1% of volume changes a by 0.23%, b by 0.39% and c by 0.38%.", "The integral of the spin density's size, which is 0.33 μB per atom, changes by −2.13% when squeezed and by +2.06% when stretched, so d ln m/d ln V is 1.05.", "The remaining notes are on the crystal's structure and ground state.", "In its magnetic order, a distortion strains the crystal by up to 0.4% and shifts atoms by up to 0.01 Å, which is averaged out in the structure that is given."]}, "run_times": {"this_property": ["r²SCAN relaxation in a fixed cell, 9 runs (20 atoms, 630 k-points, spin-polarised): from 52 s (3 steps) to 89 s (5 steps) on 16 vCPUs (AMD EPYC), summing to 10 min."]}}